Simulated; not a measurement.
{"title": "A matched pair for the selective deposition of Mo: Mo(MeCp)(CO)₂(NO), with aniline as the inhibitor, on Mo(110) and on SiO₂", "precursor": "Mo(MeCp)(CO)₂(NO) [dicarbonyl(methylcyclopentadienyl)(nitrosyl)molybdenum]", "inhibitor": "aniline", "co-reactant": "H₂ [hydrogen]", "series": ["Selective deposition: each precursor, after aniline, on two surfaces. The first is bare Mo(110), and the second is amorphous SiO₂ with 4.1 OH per nm²", "Selective deposition: Mo(MeCp)(CO)₂(NO) [dicarbonyl(methylcyclopentadienyl)(nitrosyl)molybdenum], after each inhibitor, on two surfaces. The first is bare Mo(110), and the second is amorphous SiO₂ with 4.1 OH per nm²"], "method": "Plane-wave PAW DFT, on periodic slabs. Learned potentials quenched any glass and proposed the poses and paths, and r²SCAN+rVV10 refined the lowest, so it gives the structures, bond lengths and charges. The other functionals' energies are single points on those structures, with hybrids only where the slab has a gap. A lower pose or path may exist, and only a few sorts of first reaction were searched. On a layer those were up to three sorts at what is left of the surface, and one attack on the inhibitor.", "known_errors": "Such calculations failed our test of whether they predict a measured selectivity. A kinetic rule, which we fixed beforehand, turned their energies into a call of growth on one surface, on the other, or with no selectivity. It was right for 22 of 50 published cases (44%), where always saying “no selectivity” is right for 25. Of the 25 selective cases it got 6 and had 3 backwards, and it called 9 of the other 25 selective. Where all the functionals agreed it was right for 19 of 38. On 24 further cases it got 11, as does that same guess. This tests the slabs, the energies and that rule together, and says nothing of any one energy's accuracy. The simpler comparisons of rates that are given here weren't tested themselves, and neither they nor the methods' agreement should be read as a forecast of whether or where a film grows. Each surface is one small, ideal patch, which is taken to stay as it is. A rate is that of the most reactive site that was found, however scarce, so a face with few such sites can seem as reactive as one with many. Steps, grain boundaries, dirt, later reactions, the precursor's decomposition in the gas and the growth of nuclei are left out, so a ratio of first steps' rates isn't a film's selectivity. This method's transition states missed our check against measurements: r²SCAN+rVV10 put 18 of 19, mostly of small molecules on silicon and metals, lower against the gas than experiments do, and was off by 0.38 eV on average (76% of their mean size, or 3.7 decades in a rate at 250 °C), and rev-vdW-DF2 by 0.30 eV (59%). A second check judged r²SCAN+rVV10's mean errors by pass marks that we fixed beforehand. Its measurements are mostly of small molecules, and its desorptions mostly of weakly bound ones, near 200 K. The 55 free-energy barriers to desorption from metals were 22% off, mostly too high, which passes, but is no better than guessing one value for all (rev-vdW-DF2 was 30% off, mostly too low, and misses). Without Au and Ag r²SCAN+rVV10's error is 32%, which would miss. The 31 on bare oxides and graphite were 18% off, which passes (rev-vdW-DF2 was 29% off, and misses). The 20 prefactors of desorption were 1.5 decades off, mostly too high, which only just passes, but is no better than guessing one value for all. The 16 free-energy barriers to a first reaction on metals were 26% off, mostly too low, which misses (rev-vdW-DF2 was 26% off, mostly too low, and misses). The 14 free-energy barriers to a layer's decomposition on metals were 51% off, mostly too high, which misses, and is no better than guessing one value for all (rev-vdW-DF2 was 50% off, and misses). The worst was four times too high, in a perfect layer that left its fragments no free site, and 3 more layers gave no value. The 10 chances that a precursor reacts at a collision were 4.2 decades off, too high in 8, which misses, and is no better than guessing one value for all (rev-vdW-DF2 was 4.0 decades off, too high in 8, and misses). About half of those references are our estimates from the dose that saturates a face, whereas the calculation is for its best site. The 12 chances that H₂ or CH₄ reacts at a collision with a metal were 1.6 decades off, too high in 12, which passes (rev-vdW-DF2 was 1.0 decades off, too high in 10, and passes). The 43 full layers' densities were 27% off, which misses. On metals the outcome was right for 42 of 43 molecules that react on heating, and 18 of 27 that leave whole, which misses. Another 5 of its slowest cases hadn't ended. No rate was checked for a precursor of Mo, Ru or Hf, on a native oxide, or for any precursor on a layer. The SiO₂ slab isn't in its lowest form. The values here count from the slab as it was prepared, unless they say otherwise.", "definitions": "Energies are electronic ones, in eV, with no zero-point term. A binding energy, a top and a reaction energy count from the surface and the molecule apart, and are negative where they lie lower. A reaction's top is its highest saddle, or what stands in for one, and its products may lie higher still. Its barrier is that top above the whole molecule's bound state, as it's given. No barrier was searched between that state and the gas or a path's start, so the desorption barrier is taken as the binding's size. A reaction's values are those of the site where its path was followed, and its product may lie lower at another. A table of the fastest reaction's rates takes each method's own fastest at each temperature. But on a layer each reaction's way in from the gas was followed too, and gives the top where it's the harder step. A layer's loss counts from the intact layer, with any co-reactant apart. It's that of one of the better-held molecules, so a weaker one may go sooner, and the last ones later. A method that has no value for it is given r²SCAN+rVV10's in the fates. Those and the uptakes are a freshly dosed layer's, before any co-reactant. A star marks what is bound to the surface, and ·H a molecule or ligand that has taken up a hydrogen.", "rates": {"about": "Rates are by transition-state theory, from each named method's energies on r²SCAN+rVV10's structures, with a value for each temperature. The spread is the range of the methods' logarithms. rev-vdW-DF2 and optB88-vdW are close kin, so their agreement shows little. Gases are ideal, with their translation, rigid rotation, symmetry number and spin. Calculated vibrations are r²SCAN+rVV10's harmonic ones, of the whole molecule and of the surface's light atoms that it engages. A small imaginary one counts as real, and any under 50 cm⁻¹ is raised to that. Estimated vibrations come from a rule of ours, which turns a gas's rigid motions into soft vibrations and is fitted to calculated ones, so their prefactors are only typical ones. On 919 calculated states, most of them outside that fit, it misses the free energy's thermal part by 12% on average (about 13-fold in a rate at 280 °C), and by far more with bulky ligands, so it's shifted to match a like calculated state where there is one. For a bulky precursor that is bonded or reacting on an insulator's layer, that shift instead comes from fits of ours to how tightly its structure is held, made on about 4,000 calculated states. With each face left out in turn, they miss those states' thermal part by 5% on average (about threefold in a rate at 250 °C). They're less sure in the most crowded states, and at a top that is no saddle. On a conductor's layer the same fits are used, and are less sure, since they were made on insulators. They're corrected there by half of their mean miss on the clean face, for that precursor or else for others. Every site is taken to cover 0.2 nm², to match the calculated one, to ignore its neighbours and to trap each molecule that strikes it while it's empty. Desorption follows from that by detailed balance. “At once” marks a constant over kT/h, about 10¹³ s⁻¹, where this theory fails and no spread is given. A reaction's rate is how fast an unreacted site is converted for good, if that were its only reaction. A product can fall back until its by-product leaves, or until a further step uses it up, which is assumed to take a second. Only the time that a site spends unreacted is counted, so a rate can exceed that step's. A layer's group that leaves as a molecule counts as lost only once it's in the gas. An H atom that splits off an arriving molecule on a metal is assumed not to return. The rate includes the wait for a molecule, so it can't exceed the collisions, and methods that all reach that limit may still differ on the barrier. Tunnelling, other conformers and a weakly bound molecule's free gliding are left out, so the spread isn't the whole error. These are single steps on an ideal face, and not rates of growth.", "celsius": [150, 250, 350], "pressures_Pa": {"precursor": 10, "inhibitor": 100, "co-reactant": 100}}, "surfaces": {"Mo(110)": {"is": "bare Mo(110)", "work_function_eV": {"r²SCAN+rVV10": 4.74}}, "SiO₂": {"is": "amorphous SiO₂ with 4.1 OH per nm²", "note": "This is one patch of 1.5 nm² of one glass, whose sites differ from each other and from other patches'. It has strained small rings, and hollows about 5 Å deep.", "slab's_band_edges_from_the_vacuum_eV": {"r²SCAN+rVV10": {"highest_filled": -8.15, "lowest_empty": -1.93}, "HSE06-D3(BJ)": {"highest_filled": -9.09, "lowest_empty": -1.75}}}}, "precursor_on_the_clean_surfaces": {"Mo(110)": {"cell": "1.12 nm², 64 atoms before the gas, 3×3 k-points and 540 eV", "doubts": ["Some of these results are doubtful; see the notes after them."], "whole_molecule": {"held_by": "3 bonds between its N and the face's Mo, 3 bonds between its Mo and the face's Mo, 6 bonds between its C and the face's Mo and 5 bonds between its O and the face's Mo", "shortest_distances_Å": {"its N to the face's Mo": 2.09, "its Mo to the face's Mo": 2.8, "its C to the face's Mo": 2.18}, "its_most_stretched_bond": "N–O, by 24%", "bader_charge_of_the_bound_molecule_e": -2.99, "binding_energy_eV": {"r²SCAN+rVV10": -6.82, "rev-vdW-DF2": -6.15, "optB88-vdW": -5.97, "spread": "0.85 eV (12%)"}, "vibrations": "calculated", "desorption": {"log10_prefactor_per_second_at_250_C": 21.5, "log10_rate_constant_per_second": {"r²SCAN+rVV10": [-60.1, -44.5, -33.9], "rev-vdW-DF2": [-52.1, -38.0, -28.5], "optB88-vdW": [-50.0, -36.3, -27.0], "spread": [10.1, 8.2, 6.9]}}}, "fastest_reaction_by_r²SCAN+rVV10_at_250_C": {"equation": "Mo(MeCp)(CO)₂(NO) → O* + C₈H₇MoNO₂*", "doubts": ["Some of these results are doubtful; see the notes after them."], "sort": "scission of its N–O bond", "lengths_at_its_top_Å": {"N–O, parting": 1.6}, "bader_charge_of_the_gas's_atoms_at_its_end_e": -3.93, "barrier_eV": {"r²SCAN+rVV10": 0.05, "rev-vdW-DF2": 0.0, "optB88-vdW": -0.01, "spread": "0.06 eV"}, "reaction_energy_eV": {"r²SCAN+rVV10": -10.72, "rev-vdW-DF2": -9.84, "optB88-vdW": -9.71, "spread": "1.01 eV (9%)"}, "vibrations": "calculated", "log10_prefactor_per_second_at_250_C": 13.2, "notes_on_the_results": {"doubts": ["Its reaction energy is that of a lower form of the product, to which no way was calculated."]}}, "log10_rate_of_the_fastest_reaction_per_site_per_second": {"r²SCAN+rVV10": [4.2, 4.2, 4.1], "rev-vdW-DF2": [4.2, 4.2, 4.1], "optB88-vdW": [4.2, 4.2, 4.1], "spread": [0.0, 0.0, 0.0]}, "other_reactions": [{"equation": "Mo(MeCp)(CO)₂(NO) → Mo(MeCp)(CO)₂* + NO*", "doubts": ["Some of these results are doubtful; see the notes after them."], "r²SCAN+rVV10": {"reaction_energy_eV": -6.86}, "notes_on_the_results": {"doubts": ["Its reaction energy is that of a lower form of the product, to which no way was calculated."]}}], "notes_on_the_results": {"doubts": ["The bound molecule has a bond far longer than in the gas (N–O, by 24%), so it's only loosely called whole."]}}, "SiO₂": {"cell": "1.45 nm², 101 atoms before the gas, 1×1 k-points and 540 eV", "doubts": ["Some of these results are doubtful; see the notes after them."], "whole_molecule": {"held_by": "2 hydrogen bonds between its O and the face's H", "shortest_distances_Å": {"its O to the face's H": 1.76}, "its_most_stretched_bond": "N–O, by 3%", "bader_charge_of_the_bound_molecule_e": 0.03, "binding_energy_eV": {"r²SCAN+rVV10": -1.17, "rev-vdW-DF2": -1.04, "optB88-vdW": -1.4, "HSE06-D3(BJ)": -1.32, "ωB97M-V": -1.34, "spread": "0.36 eV (31%)"}, "vibrations": "calculated", "desorption": {"log10_prefactor_per_second_at_250_C": 19.3, "log10_rate_constant_per_second": {"r²SCAN+rVV10": [6.5, 9.0, 10.6], "rev-vdW-DF2": [8.1, 10.2, 11.7], "optB88-vdW": [3.7, 8.7], "HSE06-D3(BJ)": [4.7, 7.5, 9.4], "ωB97M-V": [4.5, 7.3, 9.2]}}}, "fastest_reaction_by_r²SCAN+rVV10_at_250_C": {"equation": "O–H* + Mo(MeCp)(CO)₂(NO) → O–Mo(CO)₂(NO)* + MeCpH", "sort": "exchange of its MeCp with the face's O–H", "lengths_at_its_top_Å": {"O–H, parting": 0.98, "H–C, forming": 1.93, "Mo–O, forming": 2.52}, "barrier_eV": {"r²SCAN+rVV10": 1.79, "rev-vdW-DF2": 1.82, "optB88-vdW": 1.83, "HSE06-D3(BJ)": 1.87, "ωB97M-V": 2.08, "spread": "0.29 eV (16%)"}, "reaction_energy_with_the_by_product_in_the_gas_eV": {"r²SCAN+rVV10": 0.56, "rev-vdW-DF2": 0.67, "optB88-vdW": 0.36, "HSE06-D3(BJ)": 0.55, "ωB97M-V": 0.63, "spread": "0.31 eV (55%)"}, "desorption_barrier_of_the_by_product_eV": {"r²SCAN+rVV10": 1.0, "rev-vdW-DF2": 0.9, "optB88-vdW": 1.02, "HSE06-D3(BJ)": 0.94, "ωB97M-V": 1.04, "spread": "0.14 eV (14%)"}, "vibrations": "calculated", "log10_prefactor_per_second_at_250_C": 14.2}, "log10_rate_of_the_fastest_reaction_per_site_per_second": {"r²SCAN+rVV10": [-9.2, -7.7, -6.6], "rev-vdW-DF2": [-11.1, -9.2, -7.9], "optB88-vdW": [-7.5, -5.8, -5.0], "HSE06-D3(BJ)": [-6.9, -6.0], "ωB97M-V": [-8.6, -7.2, -6.3]}, "other_reactions": [{"equation": "Mo(MeCp)(CO)₂(NO) → Mo(MeCp)(CO)(NO)* + CO", "doubts": ["Some of these results are doubtful; see the notes after them."], "r²SCAN+rVV10": {"reaction_energy_with_the_by_product_in_the_gas_eV": 0.7}, "notes_on_the_results": {"doubts": ["Another proposed path, which might be lower, came to nothing in DFT."]}}], "notes_on_the_results": {"doubts": ["D3's coefficients for Mo switch near these structures, by a step of about 0.09 eV for each such atom, so HSE06-D3(BJ)'s values are less sure."]}}}, "inhibitor_on_the_clean_surfaces": {"Mo(110)": {"cell": "1.12 nm², 64 atoms before the gas, 3×3 k-points and 510 eV", "whole_molecule": {"held_by": "10 bonds between its C and the face's Mo and 1 bond between its N and the face's Mo", "shortest_distances_Å": {"its C to the face's Mo": 2.2, "its N to the face's Mo": 2.3}, "its_most_stretched_bond": "C–C, by 5%", "bader_charge_of_the_bound_molecule_e": -0.97, "binding_energy_eV": {"r²SCAN+rVV10": -3.47, "rev-vdW-DF2": -3.16, "optB88-vdW": -2.94, "spread": "0.53 eV (15%)"}, "vibrations": "calculated", "desorption": {"log10_prefactor_per_second_at_250_C": 19.2, "log10_rate_constant_per_second": {"r²SCAN+rVV10": [-22.3, -14.3, -9.0], "rev-vdW-DF2": [-18.6, -11.3, -6.4], "optB88-vdW": [-16.0, -9.2, -4.7], "spread": [6.3, 5.1, 4.3]}}}, "fastest_reaction_by_r²SCAN+rVV10_at_250_C": {"equation": "aniline → NHPh* + H*, by N–H scission", "doubts": ["Some of these results are doubtful; see the notes after them."], "sort": "scission of its N–H bond", "lengths_at_its_top_Å": {"N–H, parting": 1.4}, "bader_charge_of_the_gas's_atoms_at_its_end_e": -1.69, "barrier_eV": {"r²SCAN+rVV10": 0.92, "rev-vdW-DF2": 0.9, "optB88-vdW": 0.92, "spread": "0.02 eV (2%)"}, "reaction_energy_eV": {"r²SCAN+rVV10": -3.72, "rev-vdW-DF2": -3.34, "optB88-vdW": -3.16, "spread": "0.56 eV (15%)"}, "vibrations": "calculated", "log10_prefactor_per_second_at_250_C": 13.4, "notes_on_the_results": {"doubts": ["By r²SCAN+rVV10 at 250 °C its H could return within a second, so its rate holds only if that H is carried off.", "Its reaction energy is that of a lower form of the product, to which no way was calculated."]}}, "log10_rate_of_the_fastest_reaction_per_site_per_second": {"r²SCAN+rVV10": [4.4, 5.3, 5.3], "rev-vdW-DF2": [4.6, 5.3, 5.3], "optB88-vdW": [4.4, 5.3, 5.3], "spread": [0.2, 0.0, 0.0]}, "other_reactions": [{"equation": "aniline → C₆H₆N* + H*, by C–H scission", "r²SCAN+rVV10": {"reaction_energy_eV": -3.48}}]}, "SiO₂": {"cell": "1.45 nm², 101 atoms before the gas, 1×1 k-points and 540 eV", "whole_molecule": {"held_by": "1 hydrogen bond between its N and the face's H", "shortest_distances_Å": {"its N to the face's H": 1.73}, "bader_charge_of_the_bound_molecule_e": 0.11, "binding_energy_eV": {"r²SCAN+rVV10": -1.13, "rev-vdW-DF2": -1.03, "optB88-vdW": -1.3, "HSE06-D3(BJ)": -1.16, "ωB97M-V": -1.17, "spread": "0.27 eV (24%)"}, "vibrations": "calculated", "desorption": {"log10_prefactor_per_second_at_250_C": 17.4, "log10_rate_constant_per_second": {"r²SCAN+rVV10": [5.1, 7.5, 9.0], "rev-vdW-DF2": [6.3, 8.5, 9.9], "optB88-vdW": [5.8, 7.7], "HSE06-D3(BJ)": [4.7, 7.2, 8.8], "ωB97M-V": [4.7, 7.1, 8.7]}}}, "fastest_reaction_by_r²SCAN+rVV10_at_250_C": {"equation": "OH* + aniline → NHPh* + H₂O", "doubts": ["Some of these results are doubtful; see the notes after them."], "sort": "condensation of its N–H with the face's O–H group", "lengths_at_its_top_Å": {"N–H, parting": 1.34, "O–H, parting": 1.34, "Si–N, forming": 1.85, "H–O, forming": 1.18}, "barrier_eV": {"r²SCAN+rVV10": 1.66, "rev-vdW-DF2": 1.54, "optB88-vdW": 1.68, "HSE06-D3(BJ)": 1.67, "ωB97M-V": 1.8, "spread": "0.26 eV (16%)"}, "desorption_barrier_of_the_by_product_eV": {"r²SCAN+rVV10": 0.5, "rev-vdW-DF2": 0.38, "optB88-vdW": 0.46, "HSE06-D3(BJ)": 0.39, "ωB97M-V": 0.47, "spread": "0.12 eV (24%)"}, "vibrations": "calculated", "log10_prefactor_per_second_at_250_C": 11.8, "notes_on_the_results": {"doubts": ["An approximate top stands in for its transition state, so its rate is rough.", "Its top is a saddle that a separate search of ours found, and wasn't converged again here."]}}, "log10_rate_of_the_fastest_reaction_per_site_per_second": {"r²SCAN+rVV10": [-6.4, -4.9, -4.1], "rev-vdW-DF2": [-5.8, -4.7, -4.0], "optB88-vdW": [-6.5, -3.6, -3.0], "HSE06-D3(BJ)": [-6.5, -4.7, -4.0], "ωB97M-V": [-8.1, -5.9, -5.0], "spread": [2.3, 2.3, 2.0]}, "other_reactions": [{"equation": "aniline → NHPh* + H*, by N–H scission, opening one of the face's Si–O bonds", "r²SCAN+rVV10": {"reaction_energy_eV": -0.46}, "notes_on_the_results": {"doubts": ["At 250 °C its product mostly falls back."]}}]}}, "inhibitor_layers": {"Mo(110)": {"form": "a layer of C₆H₆N from aniline, held by N–Mo and C–Mo bonds (aniline → C₆H₆N* + ½ H₂)", "molecules_in_the_cell": 4, "molecules_per_nm2": 2.6, "height_Å": 2.8, "bonds_to_the_face": {"N–Mo": {"for_each_molecule": 2.2, "mean_Å": 2.29}, "C–Mo": {"for_each_molecule": 9.5, "mean_Å": 2.43}}, "share_of_the_face_hidden_from_above": 0.93, "widest_opening_from_above_Å": 1.1, "widest_opening_with_one_missing_Å": 4.7, "energy_of_adding_the_first_eV": {"r²SCAN+rVV10": -3.3, "rev-vdW-DF2": -3.06, "optB88-vdW": -2.84, "spread": "0.46 eV (14%)"}, "loss_by_H₂": {"equation": "C₆H₆N* + H₂ → aniline + H*", "doubts": ["Some of these results are doubtful; see the notes after them."], "top_eV": {"r²SCAN+rVV10": 1.12, "rev-vdW-DF2": 1.14, "optB88-vdW": 1.23, "spread": "0.11 eV (10%)"}, "note": "In r²SCAN+rVV10 its top is crossed far faster than this, and the rate is set by the escape of what leaves.", "reaction_energy_with_the_by_product_adsorbed_eV": {"r²SCAN+rVV10": -0.27, "rev-vdW-DF2": -0.11, "optB88-vdW": -0.04, "spread": "0.23 eV (85%)"}, "reaction_energy_with_the_by_product_in_the_gas_eV": {"r²SCAN+rVV10": 2.42, "rev-vdW-DF2": 2.2, "optB88-vdW": 2.02, "spread": "0.40 eV (17%)"}, "the_same_with_the_product_settled_to_a_lower_form_which_the_rates_do_not_use_eV": {"r²SCAN+rVV10": 2.03, "rev-vdW-DF2": 1.83, "optB88-vdW": 1.66, "spread": "0.37 eV (18%)"}, "vibrations": "calculated", "notes_on_the_results": {"doubts": ["A stretch of its way has no located saddle, and a higher one may lie there.", "One of its bonds parts where no saddle was located, so its saddle is that of another stage.", "The layer is crowded, in that its weakest molecule gains 0.5 eV less than a lone one in r²SCAN+rVV10. Any one molecule's loss can relieve that, so a fast loss may only thin the layer."]}}}, "SiO₂": {"form": "a layer of C₆H₆N from aniline, held by N–Si bonds, in place of some of the face's OH (aniline + OH* → C₆H₆N* + H₂O)", "molecules_in_the_cell": 5, "molecules_per_nm2": 3.4, "height_Å": 3.9, "hydrogen_bonds": {"the face's O–H to its N": {"for_each_molecule": 0.2, "mean_Å": 1.78}, "its N–H to the face's O": {"for_each_molecule": 0.2, "mean_Å": 2.17}}, "share_of_the_face_hidden_from_above": 0.81, "widest_opening_from_above_Å": 3.2, "widest_opening_with_one_missing_Å": 4.3, "energy_of_adding_the_first_eV": {"r²SCAN+rVV10": 0.11, "rev-vdW-DF2": 0.12, "optB88-vdW": -0.07, "HSE06-D3(BJ)": -0.05, "ωB97M-V": 0.0, "spread": "0.19 eV (173%)"}, "notes_on_the_results": {"doubts": ["By r²SCAN+rVV10 this form wouldn't be taken up in 100 s at 100 Pa and then stay for a second, between 100 and 300 °C, so the layer may not form.", "At 200 °C, with the inhibitor at 100 Pa and what it gives off at 0.1 Pa, this layer's free energy is about 0.4 eV a cell above that of a layer of 1 molecule, by r²SCAN+rVV10 and a lone molecule's thermal terms. So it would fill only with more of the inhibitor, or less of that gas."]}}}, "precursor_on_a_full_layer": {"Mo(110)": {"cell": "1.54 nm², with 140 atoms in the slab and its layer, 2×2 k-points and a cutoff of 540 eV", "not_searched": ["The clean face's reaction Mo(MeCp)(CO)₂(NO) → Mo(MeCp)(CO)₂* + NO* wasn't searched here."], "whole_molecule": {"held_by": "hydrogen bonding of its O to an inhibitor's H", "shortest_distances_Å": {"its O to an inhibitor's H": 2.22}, "height_of_its_Mo_above_the_undisturbed_layer's_highest_heavy_atom_Å": 3.7, "bader_charge_of_the_bound_molecule_e": -0.03, "binding_energy_eV": {"r²SCAN+rVV10": -0.75, "rev-vdW-DF2": -0.62, "optB88-vdW": -0.85, "spread": "0.23 eV (31%)"}, "vibrations": "estimated", "desorption": {"log10_prefactor_per_second_at_250_C": 17.9, "log10_rate_constant_per_second": {"r²SCAN+rVV10": [10.3, 11.8, 12.7], "rev-vdW-DF2": [11.9, 13.0, "at once"], "optB88-vdW": [9.1, 10.8, 11.9], "spread": [2.8, 2.2, null]}}}, "fastest_reaction_by_r²SCAN+rVV10_at_250_C": {"equation": "Mo(MeCp)(CO)₂(NO) → O* + C₈H₇MoNO₂*", "doubts": ["Some of these results are doubtful; see the notes after them."], "sort": "scission of its N–O bond", "lengths_at_its_top_Å": {"N–O, parting": 1.64}, "barrier_eV": {"rev-vdW-DF2": 0.61, "optB88-vdW": 0.67}, "top_eV": {"rev-vdW-DF2": 0.0, "optB88-vdW": -0.17}, "reaction_energy_eV": {"r²SCAN+rVV10": -1.69, "rev-vdW-DF2": -1.19, "optB88-vdW": -1.43, "spread": "0.50 eV (30%)"}, "vibrations": "estimated", "log10_prefactor_per_second_at_250_C": 10.6, "notes_on_the_results": {"doubts": ["By r²SCAN+rVV10 at 250 °C its product mostly falls back, so its rate rests on the assumed further step, and would be higher if that is quicker.", "The search moved inhibitors by up to 1.9 Å across the face, and the energies include that. No barrier to those moves was calculated, so the layer may block more than this shows.", "Other bonds changed too, or an inhibitor was pushed up, and the energies include that."]}}, "log10_rate_of_the_fastest_reaction_per_site_per_second": {"r²SCAN+rVV10": [-0.9, -3.5], "rev-vdW-DF2": [-3.4, -5.7, -7.5], "optB88-vdW": [-1.2, -3.4, -5.6]}}, "SiO₂": "It wasn't calculated, since this layer isn't shown to stay at any of these temperatures, by any of the methods."}, "precursor_on_a_layer_with_one_molecule_missing": {"Mo(110)": {"cell": "1.54 nm², with 127 atoms in the slab and its layer, 2×2 k-points and a cutoff of 540 eV", "doubts": ["Some of these results are doubtful; see the notes after them."], "not_searched": ["No further reaction was searched, since in the learned potential the precursor reacts freely with the face itself."], "whole_molecule": {"held_by": "bonding of its N to the face's Mo, bonding of its Mo to the face's Mo, bonding of its C to the face's Mo, bonding of its O to the face's Mo and hydrogen bonding of its O to an inhibitor's H", "shortest_distances_Å": {"its C to the face's Mo": 2.11, "its Mo to the face's Mo": 2.68, "its N to the face's Mo": 1.98}, "height_of_its_Mo_above_the_undisturbed_layer's_highest_heavy_atom_Å": 0.0, "bader_charge_of_the_bound_molecule_e": -3.06, "binding_energy_eV": {"r²SCAN+rVV10": -6.34, "rev-vdW-DF2": -5.66, "optB88-vdW": -5.6, "spread": "0.74 eV (12%)"}, "vibrations": "estimated", "desorption": {"log10_prefactor_per_second_at_250_C": 21.8, "log10_rate_constant_per_second": {"r²SCAN+rVV10": [-53.2, -38.9, -29.1], "rev-vdW-DF2": [-45.1, -32.3, -23.6], "optB88-vdW": [-44.4, -31.7, -23.2], "spread": [8.8, 7.2, 5.9]}}}, "fastest_reaction_by_r²SCAN+rVV10_at_250_C": {"equation": "Mo(MeCp)(CO)₂(NO) → O* + C₈H₇MoNO₂*", "sort": "scission of its N–O bond", "lengths_at_its_top_Å": {"N–O, parting": 1.66}, "barrier_eV": {"r²SCAN+rVV10": 0.08, "rev-vdW-DF2": 0.03, "optB88-vdW": 0.01, "spread": "0.07 eV"}, "top_eV": {"r²SCAN+rVV10": -6.26, "rev-vdW-DF2": -5.62, "optB88-vdW": -5.59, "spread": "0.67 eV (11%)"}, "reaction_energy_eV": {"r²SCAN+rVV10": -9.93, "rev-vdW-DF2": -9.03, "optB88-vdW": -8.95, "spread": "0.98 eV (10%)"}, "vibrations": "estimated", "log10_prefactor_per_second_at_250_C": 12.8}, "log10_rate_of_the_fastest_reaction_per_site_per_second": {"r²SCAN+rVV10": [4.2, 4.2, 4.1], "rev-vdW-DF2": [4.2, 4.2, 4.1], "optB88-vdW": [4.2, 4.2, 4.1], "spread": [0.0, 0.0, 0.0]}, "other_reactions": [{"equation": "Mo(MeCp)(CO)₂(NO) → its products* (N–O parted)", "doubts": ["Some of these results are doubtful; see the notes after them."], "r²SCAN+rVV10": {"reaction_energy_eV": -3.57}, "notes_on_the_results": {"doubts": ["No barrier was found.", "At 250 °C its product mostly falls back.", "That nothing hinders its way from the gas is the learned potential's finding alone."]}}], "notes_on_the_results": {"doubts": ["It counts as whole here, but has taken so much charge from the surface that it has all but reacted."]}}, "SiO₂": "It wasn't calculated, since this layer isn't shown to stay at any of these temperatures, by any of the methods."}, "comparison": {"about": "These are calculated steps on ideal slabs, and no forecast of whether or where a film grows, even where the methods agree. A rule that we built on such steps called 22 of 50 published cases of selective deposition rightly (44%), where always saying “no selectivity” gets 25. What follows comes from the same states as the rates above. The precursor's uptake is how often an empty site gains it for at least a second. Where the bound molecule stays that long, every collision is assumed to count, less any that a calculated saddle before that state turns back. Otherwise it's the collisions times the chance of its likeliest reaction that leaves its central atom there. It has a range where a product can fall back or carry that atom off, or where the whole molecule, if it ignored its neighbours, would fill most sites but leaves within a second, as the further step that uses that state up takes a second or no time. Where r²SCAN+rVV10 has a by-product leave within that second, its calculated exit is the further step, and gives no range. By our own criterion the inhibitor stays where a lone molecule takes the layer's form within 100 s at 100 Pa, and then can't return to the gas within a second. A form that loses an H to a metal, or an acidic one to a bare metallic nitride's N or a metal's adsorbed O (whose hop to the metal is assumed), stays instead unless it's over 0.2 eV uphill in free energy, with that H adsorbed or gone as H₂ at 0.1 Pa, and always where we lack the H's energy. The layer is then taken to be complete, unless heat removes one of its molecules, or takes one over the top of a scission on a metal (other than a β hydrogen's), within a second, which may only thin it, and the precursor then has no rate. Nor has it where a form that wouldn't last crosses such a top, or loses one of two fragments other than H, sooner than it returns to the gas. Otherwise, where no form stays the surface is taken to be clean, though a few molecules may still break there, and where only another form does, whose layer wasn't calculated, the precursor has no rate. A layer is full by our own cut-off on what a further molecule gains, and a missing molecule's site is as it was before the inhibitor came. Further bonds, cross-links and reactions of a molecule's leftover ligands are left out, and only a few sorts of loss were searched. A form that has given off a by-product is assumed not to return, though on a hydroxylated oxide it might, by taking a neighbouring OH's proton.", "the_inhibitor's_fate": {"Mo(110)": {"note": "These leave out its decomposition, which has no calculated rate.", "r²SCAN+rVV10": ["stays unless it decomposes", "stays unless it decomposes", "stays unless it decomposes"], "rev-vdW-DF2": ["stays unless it decomposes", "stays unless it decomposes", "stays unless it decomposes"], "optB88-vdW": ["stays unless it decomposes", "stays unless it decomposes", "stays unless it decomposes"]}, "SiO₂": {"r²SCAN+rVV10": ["reacts too slowly to stay", "reacts too slowly to stay", "reacts too slowly to stay"], "rev-vdW-DF2": ["reacts too slowly to stay", "reacts too slowly to stay", "reacts too slowly to stay"], "optB88-vdW": ["reacts too slowly to stay", "reacts too slowly to stay", "reacts too slowly to stay"], "HSE06-D3(BJ)": ["reacts too slowly to stay", "reacts too slowly to stay", "reacts too slowly to stay"], "ωB97M-V": ["reacts too slowly to stay", "reacts too slowly to stay", "reacts too slowly to stay"]}}, "log10_of_the_precursor's_uptake_on_Mo(110)_over_that_on_SiO₂": {"without the inhibitor": {"r²SCAN+rVV10": [13.4, 11.8, 10.7], "rev-vdW-DF2": [15.3, 13.4, 12.0], "optB88-vdW": ["0.0 to 11.1", 9.9, 9.1], "spread": [15.3, 3.5, 2.9]}}, "at_250_C": {"the inhibitor": "By r²SCAN+rVV10, on Mo(110) the inhibitor stays unless it decomposes, and on SiO₂ it reacts too slowly to stay. On Mo(110) no rate is given for the layer's loss by heat. On SiO₂ the inhibitor would react in about 10^4.9 s, so a longer dose or a slightly lower barrier would leave some of it. On SiO₂ the inhibitor's own barrier is rough, as its top is no saddle. The film's own surface is like Mo(110), so in this model further doses of the inhibitor would fare on the film as they do there.", "without the inhibitor": "By r²SCAN+rVV10, on Mo(110) the precursor binds by 6.8 eV and stays, and is assumed to be taken up at every collision, which is an upper limit, as any barrier on its way in is left out. On Mo(110) its bound state already has a bond far longer than in the gas, and so is partly reacted. On SiO₂ the precursor is taken up by reacting (O–H* + Mo(MeCp)(CO)₂(NO) → O–Mo(CO)₂(NO)* + MeCpH), at about 10^-8 s⁻¹. Its calculated uptake is at least tenfold faster on Mo(110) by all 3 methods."}}, "run_times": {"about": "Measured hours of all the calculations that this pair draws on, most of which other records share. A card is a GPU.", "programs": ["dft", "dft", "PET-MAD-S 1.6.0", "simple-dftd3 1.7"], "r²SCAN+rVV10": {"core_hours": 1413.27, "card_hours": 0.94}, "rev-vdW-DF2": {"core_hours": 133.92}, "optB88-vdW": {"core_hours": 154.14}, "HSE06-D3(BJ)": {"core_hours": 40.17, "card_hours": 0.09}, "ωB97M-V": {"core_hours": 155.83, "card_hours": 0.17}, "searches, and other runs": {"core_hours": 462.12, "card_hours": 0.24}}}